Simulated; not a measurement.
{"material": "amorphous Sc₂Si₂O₇ on 4H-SiC", "family": "amorphous insulators on GaN and silicon carbide", "design": {"channel": "4H-SiC", "host": "Si", "guest": "Sc", "share": 0.5, "nitrogen": 0}, "what": "one periodic stack of amorphous Sc₂Si₂O₇ and 4H-SiC(0001), with two interfaces", "formula": "Sc18C120H24O75Si138", "method": "Quenched from the melt with the learned potential PET-MAD, and partly relaxed in r²SCAN with the channel's inner planes held. The barriers use this stack's line-up, HSE06 edges for the channel, and dielectric-dependent PBE0 edges for the vibrating glass. The channel is two mirrored halves, whose backs are capped with hydrogen and face each other across a gap.", "check_against_measurements": {"summary": "Barriers for holes were compared with 18 photoemission values from three groups, mostly of simple oxides on GaN. A change of insulator within one group's values was 0.63 eV off, against 1.03 eV for predicting no change, but among the metal oxides alone it was hardly better than predicting no change. Barriers for electrons failed the same check (1.6 eV off, no better than no change), and oxynitrides, the interface's own dipole and the other properties are unchecked.", "properties": {"barrier for holes": {"bar": "missed, with an error in a change of 0.63 eV, where 0.5 was allowed and predicting no change gives 1.03", "least_change_taken_as_resolved": "0.65 eV"}}, "failed": {"barrier for electrons": "an error in a change of 1.63 eV, against a bar of 0.50 and 1.60 for predicting no change"}}, "known_limit": "Against 12 measured cases on GaN and SiC, ten of this method's conduction edges were within about 0.8 eV, as often high as low. MgO's was about 3 eV too low, and that of an oxide of Al and Ti 1.5 eV too high. So a change in the barrier for electrons between insulators was no better than predicting none.", "caveats": ["By our own rule, a cell is partly crystallised if its cations' strongest Bragg peak is over half a perfect crystal's. Glassy ones have 0.15 to 0.4 of it, and some lie between.", "The hybrid's gaps of these glasses can miss those of real films by about 2 eV either way. Silica's is 9.9 eV against a measured 8.9 (Afanas'ev and Stesmans, 2000), and MgO's barriers on GaN are 2.3 eV for holes and 0.1 for electrons, against a measured 1.2 and 2.8 (Supardan and colleagues, 2019)."], "against_photoemission": "This very pair wasn't compared. In the check's SiO₂ on 4H-SiC, the insulator's conduction edge over the channel's valence edge is 0.13 eV above one group's measured value, and the barrier for holes is 0.88 eV above one group's measured value. This design may miss by another amount.", "quench_ps": 13.8, "partly_crystallised": false, "strongest_bragg_peak_of_the_cations": 0.255, "barriers_ev": {"electrons": 1.046, "holes": 3.281}, "r2scan_gap_at_one_k_point_ev": 2.517, "largest_force_left_ev_angstrom": 0.098, "structure_from_learned_potential": {"lattice_angstrom": [[9.228, 5.328, 0.0], [-9.228, 5.328, 0.0], [0.0, 0.0, 43.461]], "sites_fractional": [["Si", 0.9968, 0.4988, 0.6308], ["Si", 0.1719, 0.8316, 0.6308], ["Si", 0.0074, 0.9963, 0.6318], ["Si", 0.1529, 0.3248, 0.6309], ["Si", 0.335, 0.6665, 0.6289], ["Si", 0.3297, 0.1672, 0.631], ["Si", 0.4981, 0.499, 0.6309], ["Si", 0.6661, 0.8358, 0.6307], ["Si", 0.496, 0.9963, 0.6296], ["Si", 0.6586, 0.3312, 0.6319], ["Si", 0.8317, 0.665, 0.6298], ["Si", 0.8341, 0.1704, 0.6318], ["C", 0.1663, 0.6644, 0.616], ["C", 0.3323, 0.0016, 0.6159], ["C", 0.1647, 0.1651, 0.6159], ["C", 0.3276, 0.4947, 0.6174], ["C", 0.5003, 0.8334, 0.6146], ["C", 0.4961, 0.3321, 0.6164], ["C", 0.6655, 0.6676, 0.6162], ["C", 0.8382, 0.0019, 0.6184], ["C", 0.6647, 0.166, 0.6177], ["C", 0.8281, 0.4962, 0.6167], ["C", 0.0024, 0.8299, 0.6166], ["C", 0.9949, 0.3336, 0.6153], ["Si", 0.1665, 0.6663, 0.5726], ["Si", 0.3329, 0.0004, 0.5726], ["Si", 0.1662, 0.1663, 0.5727], ["Si", 0.3319, 0.4987, 0.5731], ["Si", 0.5002, 0.8334, 0.572], ["Si", 0.4993, 0.333, 0.5728], ["Si", 0.6663, 0.6669, 0.5728], ["Si", 0.8348, 0.0007, 0.5736], ["Si", 0.6667, 0.1669, 0.5732], ["Si", 0.8319, 0.4988, 0.5729], ["Si", 0.0007, 0.833, 0.5728], ["Si", 0.999, 0.3333, 0.5725], ["C", 0.1667, 0.5, 0.5583], ["C", 0.3333, 0.8333, 0.5583], ["C", 0.1667, 1.0, 0.5583], ["C", 0.3333, 0.3333, 0.5583], ["C", 0.5, 0.6667, 0.5583], ["C", 0.5, 0.1667, 0.5583], ["C", 0.6667, 0.5, 0.5583], ["C", 0.8333, 0.8333, 0.5583], ["C", 0.6667, 1.0, 0.5583], ["C", 0.8333, 0.3333, 0.5583], ["C", 0.0, 0.6667, 0.5583], ["C", 0.0, 0.1667, 0.5583], ["Si", 0.1667, 0.5, 0.5147], ["Si", 0.3333, 0.8333, 0.5147], ["Si", 0.1667, 1.0, 0.5147], ["Si", 0.3333, 0.3333, 0.5147], ["Si", 0.5, 0.6667, 0.5147], ["Si", 0.5, 0.1667, 0.5147], ["Si", 0.6667, 0.5, 0.5147], ["Si", 0.8333, 0.8333, 0.5147], ["Si", 0.6667, 1.0, 0.5147], ["Si", 0.8333, 0.3333, 0.5147], ["Si", 0.0, 0.6667, 0.5147], ["Si", 0.0, 0.1667, 0.5147], ["C", 0.1667, 0.6667, 0.5002], ["C", 0.3333, 0.0, 0.5002], ["C", 0.1667, 0.1667, 0.5002], ["C", 0.3333, 0.5, 0.5002], ["C", 0.5, 0.8333, 0.5002], ["C", 0.5, 0.3333, 0.5002], ["C", 0.6667, 0.6667, 0.5002], ["C", 0.8333, 0.0, 0.5002], ["C", 0.6667, 0.1667, 0.5002], ["C", 0.8333, 0.5, 0.5002], ["C", 0.0, 0.8333, 0.5002], ["C", 0.0, 0.3333, 0.5002], ["Si", 0.1667, 0.6667, 0.4567], ["Si", 0.3333, 0.0, 0.4567], ["Si", 0.1667, 0.1667, 0.4567], ["Si", 0.3333, 0.5, 0.4567], ["Si", 0.5, 0.8333, 0.4567], ["Si", 0.5, 0.3333, 0.4567], ["Si", 0.6667, 0.6667, 0.4567], ["Si", 0.8333, 0.0, 0.4567], ["Si", 0.6667, 0.1667, 0.4567], ["Si", 0.8333, 0.5, 0.4567], ["Si", 0.0, 0.8333, 0.4567], ["Si", 0.0, 0.3333, 0.4567], ["C", 1.0, 0.5, 0.4424], ["C", 0.1667, 0.8333, 0.4424], ["C", 0.0, 0.0, 0.4424], ["C", 0.1667, 0.3333, 0.4424], ["C", 0.3333, 0.6667, 0.4424], ["C", 0.3333, 0.1667, 0.4424], ["C", 0.5, 0.5, 0.4424], ["C", 0.6667, 0.8333, 0.4424], ["C", 0.5, 1.0, 0.4424], ["C", 0.6667, 0.3333, 0.4424], ["C", 0.8333, 0.6667, 0.4424], ["C", 0.8333, 0.1667, 0.4424], ["Si", 1.0, 0.5, 0.3988], ["Si", 0.1667, 0.8333, 0.3988], ["Si", 0.0, 0.0, 0.3988], ["Si", 0.1667, 0.3333, 0.3988], ["Si", 0.3333, 0.6667, 0.3988], ["Si", 0.3333, 0.1667, 0.3988], ["Si", 0.5, 0.5, 0.3988], ["Si", 0.6667, 0.8333, 0.3988], ["Si", 0.5, 1.0, 0.3988], ["Si", 0.6667, 0.3333, 0.3988], ["Si", 0.8333, 0.6667, 0.3988], ["Si", 0.8333, 0.1667, 0.3988], ["C", 0.1667, 0.6667, 0.3843], ["C", 0.3333, 0.0, 0.3843], ["C", 0.1667, 0.1667, 0.3843], ["C", 0.3333, 0.5, 0.3843], ["C", 0.5, 0.8333, 0.3843], ["C", 0.5, 0.3333, 0.3843], ["C", 0.6667, 0.6667, 0.3843], ["C", 0.8333, 0.0, 0.3843], ["C", 0.6667, 0.1667, 0.3843], ["C", 0.8333, 0.5, 0.3843], ["C", 0.0, 0.8333, 0.3843], ["C", 0.0, 0.3333, 0.3843], ["H", 0.1667, 0.6667, 0.3597], ["H", 0.3333, 0.0, 0.3597], ["H", 0.1667, 0.1667, 0.3597], ["H", 0.3333, 0.5, 0.3597], ["H", 0.5, 0.8333, 0.3597], ["H", 0.5, 0.3333, 0.3597], ["H", 0.6667, 0.6667, 0.3597], ["H", 0.8333, 0.0, 0.3597], ["H", 0.6667, 0.1667, 0.3597], ["H", 0.8333, 0.5, 0.3597], ["H", 0.0, 0.8333, 0.3597], ["H", 0.0, 0.3333, 0.3597], ["Si", 0.0012, 0.5057, 0.9979], ["Si", 0.1712, 0.8403, 0.9995], ["Si", 0.0039, 0.0087, 0.9987], ["Si", 0.1682, 0.3325, 0.0002], ["Si", 0.3321, 0.6661, 0.9994], ["Si", 0.3343, 0.1704, 0.0011], ["Si", 0.5027, 0.5089, 0.9998], ["Si", 0.6657, 0.8346, 0.0007], ["Si", 0.5, 0.0017, 1.0], ["Si", 0.6666, 0.338, 0.9979], ["Si", 0.8318, 0.6715, 0.0001], ["Si", 0.8299, 0.1651, 0.9982], ["C", 0.1673, 0.6703, 0.0135], ["C", 0.3352, 0.0042, 0.015], ["C", 0.1669, 0.1681, 0.0156], ["C", 0.3329, 0.5011, 0.0143], ["C", 0.4988, 0.8333, 0.0146], ["C", 0.5017, 0.3392, 0.0135], ["C", 0.6674, 0.6702, 0.0157], ["C", 0.8346, 0.0013, 0.0139], ["C", 0.6668, 0.1713, 0.0135], ["C", 0.8341, 0.5038, 0.0131], ["C", 0.0016, 0.8385, 0.0128], ["C", 1.0, 0.336, 0.0123], ["Si", 0.1667, 0.6672, 0.0574], ["Si", 0.3336, 0.0005, 0.058], ["Si", 0.1662, 0.1665, 0.0583], ["Si", 0.3334, 0.5002, 0.0578], ["Si", 0.4997, 0.8331, 0.0578], ["Si", 0.5007, 0.3345, 0.0575], ["Si", 0.6667, 0.6672, 0.0584], ["Si", 0.8339, 0.0002, 0.0575], ["Si", 0.6668, 0.1679, 0.0572], ["Si", 0.8334, 0.5003, 0.0572], ["Si", 0.0002, 0.8346, 0.0573], ["Si", 0.9997, 0.3339, 0.0569], ["C", 0.1667, 0.5, 0.0723], ["C", 0.3333, 0.8333, 0.0723], ["C", 0.1667, 1.0, 0.0723], ["C", 0.3333, 0.3333, 0.0723], ["C", 0.5, 0.6667, 0.0723], ["C", 0.5, 0.1667, 0.0723], ["C", 0.6667, 0.5, 0.0723], ["C", 0.8333, 0.8333, 0.0723], ["C", 0.6667, 1.0, 0.0723], ["C", 0.8333, 0.3333, 0.0723], ["C", 0.0, 0.6667, 0.0723], ["C", 0.0, 0.1667, 0.0723], ["Si", 0.1667, 0.5, 0.1159], ["Si", 0.3333, 0.8333, 0.1159], ["Si", 0.1667, 1.0, 0.1159], ["Si", 0.3333, 0.3333, 0.1159], ["Si", 0.5, 0.6667, 0.1159], ["Si", 0.5, 0.1667, 0.1159], ["Si", 0.6667, 0.5, 0.1159], ["Si", 0.8333, 0.8333, 0.1159], ["Si", 0.6667, 1.0, 0.1159], ["Si", 0.8333, 0.3333, 0.1159], ["Si", 0.0, 0.6667, 0.1159], ["Si", 0.0, 0.1667, 0.1159], ["C", 0.1667, 0.6667, 0.1304], ["C", 0.3333, 0.0, 0.1304], ["C", 0.1667, 0.1667, 0.1304], ["C", 0.3333, 0.5, 0.1304], ["C", 0.5, 0.8333, 0.1304], ["C", 0.5, 0.3333, 0.1304], ["C", 0.6667, 0.6667, 0.1304], ["C", 0.8333, 0.0, 0.1304], ["C", 0.6667, 0.1667, 0.1304], ["C", 0.8333, 0.5, 0.1304], ["C", 0.0, 0.8333, 0.1304], ["C", 0.0, 0.3333, 0.1304], ["Si", 0.1667, 0.6667, 0.1738], ["Si", 0.3333, 0.0, 0.1738], ["Si", 0.1667, 0.1667, 0.1738], ["Si", 0.3333, 0.5, 0.1738], ["Si", 0.5, 0.8333, 0.1738], ["Si", 0.5, 0.3333, 0.1738], ["Si", 0.6667, 0.6667, 0.1738], ["Si", 0.8333, 0.0, 0.1738], ["Si", 0.6667, 0.1667, 0.1738], ["Si", 0.8333, 0.5, 0.1738], ["Si", 0.0, 0.8333, 0.1738], ["Si", 0.0, 0.3333, 0.1738], ["C", 1.0, 0.5, 0.1882], ["C", 0.1667, 0.8333, 0.1882], ["C", 0.0, 0.0, 0.1882], ["C", 0.1667, 0.3333, 0.1882], ["C", 0.3333, 0.6667, 0.1882], ["C", 0.3333, 0.1667, 0.1882], ["C", 0.5, 0.5, 0.1882], ["C", 0.6667, 0.8333, 0.1882], ["C", 0.5, 1.0, 0.1882], ["C", 0.6667, 0.3333, 0.1882], ["C", 0.8333, 0.6667, 0.1882], ["C", 0.8333, 0.1667, 0.1882], ["Si", 1.0, 0.5, 0.2317], ["Si", 0.1667, 0.8333, 0.2317], ["Si", 0.0, 0.0, 0.2317], ["Si", 0.1667, 0.3333, 0.2317], ["Si", 0.3333, 0.6667, 0.2317], ["Si", 0.3333, 0.1667, 0.2317], ["Si", 0.5, 0.5, 0.2317], ["Si", 0.6667, 0.8333, 0.2317], ["Si", 0.5, 1.0, 0.2317], ["Si", 0.6667, 0.3333, 0.2317], ["Si", 0.8333, 0.6667, 0.2317], ["Si", 0.8333, 0.1667, 0.2317], ["C", 0.1667, 0.6667, 0.2462], ["C", 0.3333, 0.0, 0.2462], ["C", 0.1667, 0.1667, 0.2462], ["C", 0.3333, 0.5, 0.2462], ["C", 0.5, 0.8333, 0.2462], ["C", 0.5, 0.3333, 0.2462], ["C", 0.6667, 0.6667, 0.2462], ["C", 0.8333, 0.0, 0.2462], ["C", 0.6667, 0.1667, 0.2462], ["C", 0.8333, 0.5, 0.2462], ["C", 0.0, 0.8333, 0.2462], ["C", 0.0, 0.3333, 0.2462], ["H", 0.1667, 0.6667, 0.2709], ["H", 0.3333, 0.0, 0.2709], ["H", 0.1667, 0.1667, 0.2709], ["H", 0.3333, 0.5, 0.2709], ["H", 0.5, 0.8333, 0.2709], ["H", 0.5, 0.3333, 0.2709], ["H", 0.6667, 0.6667, 0.2709], ["H", 0.8333, 0.0, 0.2709], ["H", 0.6667, 0.1667, 0.2709], ["H", 0.8333, 0.5, 0.2709], ["H", 0.0, 0.8333, 0.2709], ["H", 0.0, 0.3333, 0.2709], ["O", 0.2472, 0.276, 0.9134], ["O", 0.1264, 0.5293, 0.9065], ["O", 0.6452, 0.6854, 0.7928], ["Sc", 0.0041, 0.5215, 0.7115], ["Si", 0.3242, 0.8077, 0.6871], ["Si", 0.8323, 0.654, 0.7036], ["O", 0.9884, 0.7172, 0.7194], ["O", 0.5186, 0.6995, 0.7385], ["Sc", 0.4743, 0.8375, 0.9357], ["Sc", 0.4112, 0.1694, 0.7542], ["Si", 0.6101, 0.341, 0.7062], ["O", 0.3846, 0.6268, 0.7916], ["O", 0.0362, 0.716, 0.915], ["O", 0.6285, 0.9787, 0.9058], ["O", 0.502, 0.5061, 0.6682], ["O", 0.8325, 0.2229, 0.8537], ["O", 0.5657, 0.246, 0.9035], ["O", 0.3547, 0.6876, 0.667], ["O", 0.4255, 0.6445, 0.9019], ["Si", 0.9437, 0.9258, 0.8448], ["Sc", 0.7771, 0.6168, 0.814], ["O", 0.0838, 0.496, 0.7647], ["O", 0.6298, 0.3211, 0.6695], ["Sc", 0.2884, 0.9541, 0.8232], ["Sc", 0.0788, 0.6236, 0.8011], ["Sc", 0.6406, 0.0482, 0.703], ["O", 0.7731, 0.4814, 0.7138], ["O", 0.4341, 0.9651, 0.8534], ["O", 0.109, 0.9593, 0.8504], ["O", 0.8165, 0.1403, 0.9619], ["O", 0.5114, 0.7192, 0.8463], ["O", 0.1783, 0.0186, 0.9162], ["Si", 0.5138, 0.3243, 0.8278], ["Si", 0.0019, 0.5506, 0.9232], ["Sc", 0.2197, 0.1589, 0.8744], ["O", 0.8359, 0.1808, 0.6701], ["O", 0.6645, 0.0133, 0.7502], ["O", 0.8774, 0.467, 0.8194], ["Si", 0.9817, 0.1911, 0.6951], ["O", 0.6394, 0.5203, 0.9163], ["Sc", 0.3423, 0.7549, 0.87], ["O", 0.0683, 0.2275, 0.7746], ["O", 0.8129, 0.6763, 0.9625], ["O", 0.2019, 0.8316, 0.6682], ["O", 0.1139, 0.1687, 0.712], ["O", 0.2795, 0.4479, 0.7437], ["O", 0.2015, 0.7355, 0.8368], ["Si", 0.1796, 0.8669, 0.9253], ["O", 0.5197, 0.5416, 0.9622], ["O", 0.439, 0.8735, 0.7161], ["O", 0.0058, 0.5194, 0.9603], ["Si", 0.6193, 0.0472, 0.7831], ["O", 0.4958, 0.3671, 0.7271], ["O", 0.1804, 0.8544, 0.9623], ["O", 0.0015, 0.3221, 0.721], ["O", 0.7254, 0.7759, 0.9134], ["O", 0.1058, 0.2907, 0.6669], ["Si", 0.6726, 0.3857, 0.9236], ["O", 0.3641, 0.1945, 0.8411], ["Sc", 0.8129, 0.0146, 0.9285], ["O", 0.7609, 0.1967, 0.7952], ["O", 0.5937, 0.9063, 0.8028], ["O", 0.9591, 0.7142, 0.7895], ["Si", 0.1905, 0.1626, 0.9432], ["Si", 0.7865, 0.2955, 0.8254], ["Sc", 0.5293, 0.6689, 0.6926], ["O", 0.3154, 0.8558, 0.9097], ["O", 0.9408, 0.2009, 0.9068], ["O", 0.6543, 0.8397, 0.6681], ["Si", 0.1803, 0.0837, 0.6933], ["Si", 0.5342, 0.7351, 0.8095], ["O", 0.5848, 0.1928, 0.7226], ["O", 0.9927, 0.5, 0.6679], ["O", 0.9475, 0.0028, 0.812], ["O", 0.3224, 0.1708, 0.9636], ["Sc", 0.3283, 0.7016, 0.7505], ["O", 0.1826, 0.3178, 0.9627], ["O", 0.4752, 0.0647, 0.7845], ["O", 0.2405, 0.0236, 0.7216], ["O", 0.232, 0.8004, 0.7751], ["O", 0.3165, 0.1658, 0.6691], ["O", 0.7306, 0.71, 0.717], ["O", 0.9591, 0.9469, 0.7562], ["O", 0.4912, 0.9865, 0.9633], ["Sc", 0.5973, 0.1113, 0.8797], ["O", 0.5028, 0.351, 0.7904], ["O", 0.0257, 0.0397, 0.9598], ["O", 0.8197, 0.7557, 0.8474], ["O", 0.6607, 0.821, 0.9624], ["Sc", 0.0968, 0.8567, 0.7538], ["O", 0.8352, 0.6664, 0.6671], ["Si", 0.1099, 0.3648, 0.7521], ["Sc", 0.6063, 0.6474, 0.8786], ["Sc", 0.2645, 0.4835, 0.9275], ["O", 0.2031, 0.0621, 0.7831], ["O", 0.1115, 0.2518, 0.8563], ["Sc", 0.7579, 0.8847, 0.7424], ["O", 0.2077, 0.6714, 0.7119], ["O", 0.5884, 0.4839, 0.8436], ["O", 0.8379, 0.4425, 0.9114], ["O", 0.0399, 0.9891, 0.6692], ["O", 0.626, 0.2611, 0.8366], ["O", 0.8882, 0.0051, 0.8689], ["O", 0.3287, 0.6534, 0.9615], ["Sc", 0.4741, 0.5157, 0.7621], ["Si", 0.6739, 0.6605, 0.9428], ["O", 0.4803, 0.976, 0.6671], ["Si", 0.0514, 0.0701, 0.7822], ["Si", 0.9526, 0.1842, 0.8709], ["O", 0.6636, 0.3503, 0.9603], ["O", 0.8399, 0.0395, 0.7104]]}, "structure_after_r2scan": {"lattice_angstrom": [[9.228, 5.328, 0.0], [-9.228, 5.328, 0.0], [0.0, 0.0, 43.461]], "sites_fractional": [["Si", 0.9978, 0.4978, 0.6309], ["Si", 0.1721, 0.8303, 0.6308], ["Si", 0.0078, 0.9951, 0.6318], ["Si", 0.1542, 0.3239, 0.6309], ["Si", 0.335, 0.6652, 0.6288], ["Si", 0.3304, 0.166, 0.6309], ["Si", 0.4986, 0.498, 0.631], ["Si", 0.6663, 0.8345, 0.6309], ["Si", 0.4962, 0.9953, 0.6298], ["Si", 0.6595, 0.3302, 0.6317], ["Si", 0.8323, 0.6638, 0.6299], ["Si", 0.8348, 0.1688, 0.6318], ["C", 0.1667, 0.6635, 0.616], ["C", 0.3326, 0.0005, 0.6161], ["C", 0.1653, 0.1642, 0.6159], ["C", 0.3282, 0.4939, 0.6175], ["C", 0.5005, 0.8323, 0.6148], ["C", 0.4969, 0.3314, 0.6165], ["C", 0.6662, 0.6667, 0.6164], ["C", 0.8382, 0.0005, 0.6185], ["C", 0.6651, 0.1648, 0.6178], ["C", 0.8289, 0.4955, 0.6168], ["C", 0.0023, 0.8286, 0.6168], ["C", 0.9959, 0.3325, 0.6154], ["Si", 0.1664, 0.666, 0.5726], ["Si", 0.333, 0.0002, 0.5727], ["Si", 0.1663, 0.1661, 0.5727], ["Si", 0.3319, 0.4984, 0.5731], ["Si", 0.5002, 0.8332, 0.5721], ["Si", 0.4993, 0.3329, 0.5729], ["Si", 0.6664, 0.6667, 0.5729], ["Si", 0.8348, 0.0003, 0.5736], ["Si", 0.6667, 0.1666, 0.5733], ["Si", 0.8321, 0.4986, 0.573], ["Si", 0.0008, 0.8327, 0.5729], ["Si", 0.999, 0.3332, 0.5725], ["C", 0.1667, 0.5, 0.5583], ["C", 0.3333, 0.8333, 0.5583], ["C", 0.1667, 1.0, 0.5583], ["C", 0.3333, 0.3333, 0.5583], ["C", 0.5, 0.6667, 0.5583], ["C", 0.5, 0.1667, 0.5583], ["C", 0.6667, 0.5, 0.5583], ["C", 0.8333, 0.8333, 0.5583], ["C", 0.6667, 1.0, 0.5583], ["C", 0.8333, 0.3333, 0.5583], ["C", 0.0, 0.6667, 0.5583], ["C", 0.0, 0.1667, 0.5583], ["Si", 0.1667, 0.5, 0.5147], ["Si", 0.3333, 0.8333, 0.5147], ["Si", 0.1667, 1.0, 0.5147], ["Si", 0.3333, 0.3333, 0.5147], ["Si", 0.5, 0.6667, 0.5147], ["Si", 0.5, 0.1667, 0.5147], ["Si", 0.6667, 0.5, 0.5147], ["Si", 0.8333, 0.8333, 0.5147], ["Si", 0.6667, 1.0, 0.5147], ["Si", 0.8333, 0.3333, 0.5147], ["Si", 0.0, 0.6667, 0.5147], ["Si", 0.0, 0.1667, 0.5147], ["C", 0.1667, 0.6667, 0.5002], ["C", 0.3333, 0.0, 0.5002], ["C", 0.1667, 0.1667, 0.5002], ["C", 0.3333, 0.5, 0.5002], ["C", 0.5, 0.8333, 0.5002], ["C", 0.5, 0.3333, 0.5002], ["C", 0.6667, 0.6667, 0.5002], ["C", 0.8333, 0.0, 0.5002], ["C", 0.6667, 0.1667, 0.5002], ["C", 0.8333, 0.5, 0.5002], ["C", 0.0, 0.8333, 0.5002], ["C", 0.0, 0.3333, 0.5002], ["Si", 0.1667, 0.6667, 0.4567], ["Si", 0.3333, 0.0, 0.4567], ["Si", 0.1667, 0.1667, 0.4567], ["Si", 0.3333, 0.5, 0.4567], ["Si", 0.5, 0.8333, 0.4567], ["Si", 0.5, 0.3333, 0.4567], ["Si", 0.6667, 0.6667, 0.4567], ["Si", 0.8333, 0.0, 0.4567], ["Si", 0.6667, 0.1667, 0.4567], ["Si", 0.8333, 0.5, 0.4567], ["Si", 0.0, 0.8333, 0.4567], ["Si", 0.0, 0.3333, 0.4567], ["C", 1.0, 0.5, 0.4424], ["C", 0.1667, 0.8333, 0.4424], ["C", 0.0, 0.0, 0.4424], ["C", 0.1667, 0.3333, 0.4424], ["C", 0.3333, 0.6667, 0.4424], ["C", 0.3333, 0.1667, 0.4424], ["C", 0.5, 0.5, 0.4424], ["C", 0.6667, 0.8333, 0.4424], ["C", 0.5, 1.0, 0.4424], ["C", 0.6667, 0.3333, 0.4424], ["C", 0.8333, 0.6667, 0.4424], ["C", 0.8333, 0.1667, 0.4424], ["Si", 1.0, 0.5, 0.3988], ["Si", 0.1667, 0.8333, 0.3988], ["Si", 0.0, 0.0, 0.3988], ["Si", 0.1667, 0.3333, 0.3988], ["Si", 0.3333, 0.6667, 0.3988], ["Si", 0.3333, 0.1667, 0.3988], ["Si", 0.5, 0.5, 0.3988], ["Si", 0.6667, 0.8333, 0.3988], ["Si", 0.5, 1.0, 0.3988], ["Si", 0.6667, 0.3333, 0.3988], ["Si", 0.8333, 0.6667, 0.3988], ["Si", 0.8333, 0.1667, 0.3988], ["C", 0.1667, 0.6667, 0.3843], ["C", 0.3333, 0.0, 0.3843], ["C", 0.1667, 0.1667, 0.3843], ["C", 0.3333, 0.5, 0.3843], ["C", 0.5, 0.8333, 0.3843], ["C", 0.5, 0.3333, 0.3843], ["C", 0.6667, 0.6667, 0.3843], ["C", 0.8333, 0.0, 0.3843], ["C", 0.6667, 0.1667, 0.3843], ["C", 0.8333, 0.5, 0.3843], ["C", 0.0, 0.8333, 0.3843], ["C", 0.0, 0.3333, 0.3843], ["H", 0.1667, 0.6667, 0.3597], ["H", 0.3333, 0.0, 0.3597], ["H", 0.1667, 0.1667, 0.3597], ["H", 0.3333, 0.5, 0.3597], ["H", 0.5, 0.8333, 0.3597], ["H", 0.5, 0.3333, 0.3597], ["H", 0.6667, 0.6667, 0.3597], ["H", 0.8333, 0.0, 0.3597], ["H", 0.6667, 0.1667, 0.3597], ["H", 0.8333, 0.5, 0.3597], ["H", 0.0, 0.8333, 0.3597], ["H", 0.0, 0.3333, 0.3597], ["Si", 0.001, 0.5046, 0.9983], ["Si", 0.1708, 0.8388, 0.9998], ["Si", 0.0042, 0.0073, 0.9992], ["Si", 0.1682, 0.3317, 0.0005], ["Si", 0.3316, 0.6647, 0.9997], ["Si", 0.3344, 0.1692, 0.0014], ["Si", 0.5027, 0.5075, 0.0], ["Si", 0.6661, 0.8337, 0.001], ["Si", 0.4997, 0.0009, 0.0001], ["Si", 0.6666, 0.3368, 0.9982], ["Si", 0.8319, 0.6701, 0.0004], ["Si", 0.8299, 0.1644, 0.9985], ["C", 0.1671, 0.6693, 0.0136], ["C", 0.335, 0.0031, 0.015], ["C", 0.1672, 0.1675, 0.0157], ["C", 0.3331, 0.5002, 0.0143], ["C", 0.499, 0.8326, 0.0145], ["C", 0.5017, 0.3381, 0.0135], ["C", 0.6675, 0.6693, 0.0158], ["C", 0.8348, 0.0007, 0.014], ["C", 0.6667, 0.1703, 0.0135], ["C", 0.8341, 0.5027, 0.0132], ["C", 0.0016, 0.8373, 0.0129], ["C", 1.0, 0.3352, 0.0123], ["Si", 0.1667, 0.6671, 0.0574], ["Si", 0.3337, 0.0004, 0.058], ["Si", 0.1662, 0.1663, 0.0584], ["Si", 0.3334, 0.5, 0.0578], ["Si", 0.4996, 0.8328, 0.0578], ["Si", 0.5006, 0.3343, 0.0575], ["Si", 0.6666, 0.667, 0.0584], ["Si", 0.8338, 0.9999, 0.0576], ["Si", 0.6667, 0.1676, 0.0572], ["Si", 0.8334, 0.5001, 0.0573], ["Si", 0.0002, 0.8343, 0.0574], ["Si", 0.9997, 0.3337, 0.057], ["C", 0.1667, 0.5, 0.0723], ["C", 0.3333, 0.8333, 0.0723], ["C", 0.1667, 1.0, 0.0723], ["C", 0.3333, 0.3333, 0.0723], ["C", 0.5, 0.6667, 0.0723], ["C", 0.5, 0.1667, 0.0723], ["C", 0.6667, 0.5, 0.0723], ["C", 0.8333, 0.8333, 0.0723], ["C", 0.6667, 1.0, 0.0723], ["C", 0.8333, 0.3333, 0.0723], ["C", 0.0, 0.6667, 0.0723], ["C", 0.0, 0.1667, 0.0723], ["Si", 0.1667, 0.5, 0.1159], ["Si", 0.3333, 0.8333, 0.1159], ["Si", 0.1667, 1.0, 0.1159], ["Si", 0.3333, 0.3333, 0.1159], ["Si", 0.5, 0.6667, 0.1159], ["Si", 0.5, 0.1667, 0.1159], ["Si", 0.6667, 0.5, 0.1159], ["Si", 0.8333, 0.8333, 0.1159], ["Si", 0.6667, 1.0, 0.1159], ["Si", 0.8333, 0.3333, 0.1159], ["Si", 0.0, 0.6667, 0.1159], ["Si", 0.0, 0.1667, 0.1159], ["C", 0.1667, 0.6667, 0.1304], ["C", 0.3333, 0.0, 0.1304], ["C", 0.1667, 0.1667, 0.1304], ["C", 0.3333, 0.5, 0.1304], ["C", 0.5, 0.8333, 0.1304], ["C", 0.5, 0.3333, 0.1304], ["C", 0.6667, 0.6667, 0.1304], ["C", 0.8333, 0.0, 0.1304], ["C", 0.6667, 0.1667, 0.1304], ["C", 0.8333, 0.5, 0.1304], ["C", 0.0, 0.8333, 0.1304], ["C", 0.0, 0.3333, 0.1304], ["Si", 0.1667, 0.6667, 0.1738], ["Si", 0.3333, 0.0, 0.1738], ["Si", 0.1667, 0.1667, 0.1738], ["Si", 0.3333, 0.5, 0.1738], ["Si", 0.5, 0.8333, 0.1738], ["Si", 0.5, 0.3333, 0.1738], ["Si", 0.6667, 0.6667, 0.1738], ["Si", 0.8333, 0.0, 0.1738], ["Si", 0.6667, 0.1667, 0.1738], ["Si", 0.8333, 0.5, 0.1738], ["Si", 0.0, 0.8333, 0.1738], ["Si", 0.0, 0.3333, 0.1738], ["C", 1.0, 0.5, 0.1882], ["C", 0.1667, 0.8333, 0.1882], ["C", 0.0, 0.0, 0.1882], ["C", 0.1667, 0.3333, 0.1882], ["C", 0.3333, 0.6667, 0.1882], ["C", 0.3333, 0.1667, 0.1882], ["C", 0.5, 0.5, 0.1882], ["C", 0.6667, 0.8333, 0.1882], ["C", 0.5, 1.0, 0.1882], ["C", 0.6667, 0.3333, 0.1882], ["C", 0.8333, 0.6667, 0.1882], ["C", 0.8333, 0.1667, 0.1882], ["Si", 1.0, 0.5, 0.2317], ["Si", 0.1667, 0.8333, 0.2317], ["Si", 0.0, 0.0, 0.2317], ["Si", 0.1667, 0.3333, 0.2317], ["Si", 0.3333, 0.6667, 0.2317], ["Si", 0.3333, 0.1667, 0.2317], ["Si", 0.5, 0.5, 0.2317], ["Si", 0.6667, 0.8333, 0.2317], ["Si", 0.5, 1.0, 0.2317], ["Si", 0.6667, 0.3333, 0.2317], ["Si", 0.8333, 0.6667, 0.2317], ["Si", 0.8333, 0.1667, 0.2317], ["C", 0.1667, 0.6667, 0.2462], ["C", 0.3333, 0.0, 0.2462], ["C", 0.1667, 0.1667, 0.2462], ["C", 0.3333, 0.5, 0.2462], ["C", 0.5, 0.8333, 0.2462], ["C", 0.5, 0.3333, 0.2462], ["C", 0.6667, 0.6667, 0.2462], ["C", 0.8333, 0.0, 0.2462], ["C", 0.6667, 0.1667, 0.2462], ["C", 0.8333, 0.5, 0.2462], ["C", 0.0, 0.8333, 0.2462], ["C", 0.0, 0.3333, 0.2462], ["H", 0.1667, 0.6667, 0.2709], ["H", 0.3333, 0.0, 0.2709], ["H", 0.1667, 0.1667, 0.2709], ["H", 0.3333, 0.5, 0.2709], ["H", 0.5, 0.8333, 0.2709], ["H", 0.5, 0.3333, 0.2709], ["H", 0.6667, 0.6667, 0.2709], ["H", 0.8333, 0.0, 0.2709], ["H", 0.6667, 0.1667, 0.2709], ["H", 0.8333, 0.5, 0.2709], ["H", 0.0, 0.8333, 0.2709], ["H", 0.0, 0.3333, 0.2709], ["O", 0.2491, 0.2728, 0.9137], ["O", 0.128, 0.5261, 0.9072], ["O", 0.648, 0.6785, 0.7934], ["Sc", 0.0079, 0.5191, 0.7114], ["Si", 0.3264, 0.8066, 0.687], ["Si", 0.8336, 0.6494, 0.7036], ["O", 0.9893, 0.713, 0.7196], ["O", 0.5234, 0.6969, 0.739], ["Sc", 0.4757, 0.8365, 0.9366], ["Sc", 0.4154, 0.1652, 0.7543], ["Si", 0.6129, 0.3364, 0.706], ["O", 0.388, 0.6228, 0.7917], ["O", 0.0359, 0.7118, 0.9153], ["O", 0.6302, 0.9755, 0.906], ["O", 0.5023, 0.5049, 0.6684], ["O", 0.8377, 0.219, 0.854], ["O", 0.5672, 0.2424, 0.9036], ["O", 0.3534, 0.6839, 0.6672], ["O", 0.428, 0.641, 0.9019], ["Si", 0.9509, 0.9229, 0.8449], ["Sc", 0.7826, 0.6127, 0.8146], ["O", 0.0885, 0.492, 0.7648], ["O", 0.6319, 0.3192, 0.6694], ["Sc", 0.2929, 0.9474, 0.8237], ["Sc", 0.084, 0.6179, 0.8015], ["Sc", 0.6448, 0.0438, 0.7025], ["O", 0.7754, 0.4772, 0.7139], ["O", 0.4383, 0.9603, 0.8538], ["O", 0.1152, 0.9544, 0.8506], ["O", 0.8162, 0.139, 0.9621], ["O", 0.5158, 0.7145, 0.8464], ["O", 0.1782, 0.0144, 0.9165], ["Si", 0.5189, 0.3201, 0.8281], ["Si", 0.0029, 0.5471, 0.9237], ["Sc", 0.2246, 0.155, 0.875], ["O", 0.8383, 0.1783, 0.6703], ["O", 0.6688, 0.0092, 0.7497], ["O", 0.8818, 0.461, 0.8195], ["Si", 0.9865, 0.1894, 0.6948], ["O", 0.6406, 0.5163, 0.9167], ["Sc", 0.347, 0.751, 0.8706], ["O", 0.0739, 0.2248, 0.7745], ["O", 0.8129, 0.6744, 0.9628], ["O", 0.2027, 0.829, 0.6683], ["O", 0.1184, 0.1669, 0.7121], ["O", 0.2847, 0.4463, 0.7435], ["O", 0.207, 0.7307, 0.8372], ["Si", 0.1796, 0.8628, 0.9256], ["O", 0.5196, 0.5403, 0.9622], ["O", 0.4444, 0.8682, 0.7158], ["O", 0.0061, 0.5175, 0.9606], ["Si", 0.6237, 0.0419, 0.7827], ["O", 0.4992, 0.3613, 0.7274], ["O", 0.1808, 0.8518, 0.9625], ["O", 0.0059, 0.3195, 0.7209], ["O", 0.7261, 0.7718, 0.9137], ["O", 0.1095, 0.2899, 0.6671], ["Si", 0.6736, 0.3816, 0.9239], ["O", 0.3696, 0.1915, 0.8417], ["Sc", 0.8152, 0.0131, 0.9296], ["O", 0.765, 0.19, 0.7954], ["O", 0.5975, 0.9009, 0.8026], ["O", 0.9651, 0.7101, 0.7899], ["Si", 0.1904, 0.1612, 0.9437], ["Si", 0.7906, 0.2896, 0.8254], ["Sc", 0.5271, 0.6661, 0.6927], ["O", 0.3155, 0.8517, 0.9101], ["O", 0.9446, 0.197, 0.9072], ["O", 0.654, 0.837, 0.6685], ["Si", 0.1835, 0.0815, 0.6932], ["Si", 0.5381, 0.7301, 0.8096], ["O", 0.5896, 0.1889, 0.7223], ["O", 0.9956, 0.4987, 0.6681], ["O", 0.9566, 0.0011, 0.8122], ["O", 0.3218, 0.1685, 0.9639], ["Sc", 0.334, 0.6995, 0.7507], ["O", 0.1829, 0.3159, 0.9629], ["O", 0.4804, 0.06, 0.784], ["O", 0.2431, 0.0203, 0.7214], ["O", 0.2362, 0.7962, 0.7758], ["O", 0.3191, 0.1647, 0.6691], ["O", 0.7314, 0.7039, 0.7174], ["O", 0.9631, 0.9427, 0.7565], ["O", 0.4922, 0.9857, 0.9634], ["Sc", 0.6019, 0.1089, 0.8799], ["O", 0.5069, 0.3463, 0.7907], ["O", 0.0258, 0.0383, 0.96], ["O", 0.8255, 0.7534, 0.8475], ["O", 0.6608, 0.8198, 0.9624], ["Sc", 0.1001, 0.8503, 0.7541], ["O", 0.8363, 0.6639, 0.6673], ["Si", 0.1148, 0.3616, 0.7519], ["Sc", 0.6102, 0.644, 0.8788], ["Sc", 0.2675, 0.4818, 0.9282], ["O", 0.2088, 0.0588, 0.7829], ["O", 0.1174, 0.2499, 0.8569], ["Sc", 0.763, 0.8815, 0.7419], ["O", 0.2105, 0.6733, 0.7127], ["O", 0.5958, 0.4795, 0.8441], ["O", 0.8389, 0.4377, 0.9118], ["O", 0.0422, 0.9884, 0.6692], ["O", 0.6299, 0.255, 0.8366], ["O", 0.896, 0.0026, 0.8691], ["O", 0.3292, 0.6517, 0.9617], ["Sc", 0.4787, 0.5128, 0.7624], ["Si", 0.6743, 0.657, 0.9431], ["O", 0.4806, 0.974, 0.6674], ["Si", 0.058, 0.0675, 0.7821], ["Si", 0.9581, 0.181, 0.8713], ["O", 0.6637, 0.3477, 0.9606], ["O", 0.8459, 0.037, 0.7102]]}, "definitions": "The barrier for holes is the channel's valence edge less the insulator's, and that for electrons is the insulator's conduction edge less the channel's. By our own rule, the glass's valence edge passes over one filled level for every 20 anions, which in oxides usually puts it 0.2 to 0.7 eV under the highest, and with nitrogen can put it further. Its conduction edge passes over up to as many empty levels that are spread over fewer than ten atoms.", "run_times": ["r²SCAN and HSE06 on the channel's crystal (8 atoms): 8 s on 16 vCPUs (Intel Xeon).", "melt, quench and vibrations of the glass with PET-MAD, 6 runs (110 atoms): 1,724 to 2,504 s each on 4 vCPUs (AMD EPYC).", "r²SCAN relaxation of the glass in the DFT code, 6 runs (110 atoms): 144 to 370 s each on 16 vCPUs (AMD EPYC, Intel Xeon).", "levels of the glass in the DFT code, once with HSE06 and twice with dielectric-dependent PBE0, 6 runs (110 atoms): 204 to 1,012 s each on 16 vCPUs (AMD EPYC).", "melt and quench of the insulator on the channel with PET-MAD, 10 runs (279 atoms): 654 to 3,065 s each on 16 vCPUs (AMD EPYC, Intel Xeon).", "r²SCAN relaxation of the stack in the DFT code, 10 runs (375 atoms): 153 to 298 s each on 16 vCPUs (AMD EPYC, Intel Xeon)."]}